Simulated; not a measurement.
{"formula": "Ra2YCr3O8", "space_group": "P4/mmm", "property": "electric field gradients and quadrupole couplings", "method": {"name": "r²SCAN+U (U = 1 eV on Cr)", "program": "dft", "known_error": "In our tests on 74 crystals, none a known magnet or with a U, 83 quadrupole couplings lay typically 10% from the measured ones, but small ones can be far off, and in four salts with nearly degenerate d orbitals Fe's Mössbauer splittings were mostly 1.6 to 3 times too large."}, "notes": ["The gradients are for atoms at rest. Vzz is the tensor's principal value of largest size. A coupling is the size of eQVzz/h, for the isotope's tabulated quadrupole moment Q (Stone, IAEA, INDC(NDS)-0833, 2021). A site's number counts its element's sites in the structure's order.", "We haven't compared a gradient at Ra with measurement, so the known error doesn't cover it.", "The gradients are those of the magnetic state, whose order, uneven filling of the orbitals or slight distortion can give a site a gradient or an asymmetry that the structure's symmetry forbids. Where it makes a site's atoms differ, the largest is given. An NQR line leaves out the hyperfine field of that order, which would split it.", "The values leave out spin–orbit coupling.", "The remaining notes are on the crystal's structure and ground state.", "Nearly all the compounds of Ra from which the hull is built are copies of like elements' compounds, so a missing competing phase is likelier than usual.", "r²SCAN+U can choose the wrong magnetic order, or give one to a crystal that really has none."], "caution": "The crystal's structure or ground state is in some doubt; see the notes after the results.", "structure": {"cell": {"a": 3.959, "c": 11.635}, "sites": [["Ra", "2g", 0, 0, 0.3322], ["Y", "1a", 0, 0, 0], ["Cr", "1d", 0.5, 0.5, 0.5], ["Cr", "2h", 0.5, 0.5, 0.1574], ["O", "2e", 0, 0.5, 0.5], ["O", "2h", 0.5, 0.5, 0.3187], ["O", "4i", 0, 0.5, 0.12]], "relaxed_in": "r²SCAN+U (U = 1 eV on Cr)", "starting_structure": "a guess, made by putting other elements into another crystal's structure, with its cell estimated from like compounds, by learned potentials and a fit to DFT's volumes"}, "values": {"sites": {"Ra": {"Vzz_1e21_V_per_m2": 18.1, "asymmetry": 0.0}, "Y": {"Vzz_1e21_V_per_m2": -0.04, "asymmetry": 0.0}, "Cr1": {"Vzz_1e21_V_per_m2": 5.27, "asymmetry": 0.0, "isotope": "53Cr", "quadrupole_coupling_size_MHz": 19.1, "highest_NQR_line_MHz": 9.56}, "Cr2": {"Vzz_1e21_V_per_m2": 3.06, "asymmetry": 0.0, "isotope": "53Cr", "quadrupole_coupling_size_MHz": 11.1, "highest_NQR_line_MHz": 5.56}, "O1": {"Vzz_1e21_V_per_m2": 7.59, "asymmetry": 0.06, "Vzz_axis": "at right angles to c (towards a neighbouring Cr)", "isotope": "17O", "quadrupole_coupling_size_MHz": 4.7, "highest_NQR_line_MHz": 1.41}, "O2": {"Vzz_1e21_V_per_m2": 9.9, "asymmetry": 0.0, "Vzz_axis": "along c (towards a neighbouring Cr)", "isotope": "17O", "quadrupole_coupling_size_MHz": 6.13, "highest_NQR_line_MHz": 1.84}, "O3": {"Vzz_1e21_V_per_m2": 5.21, "asymmetry": 0.7, "Vzz_axis": "at right angles to c", "isotope": "17O", "quadrupole_coupling_size_MHz": 3.22, "highest_NQR_line_MHz": 0.896}}}, "ground_state": {"method": "r²SCAN+U", "program": "dft", "energy_above_hull_meV_per_atom": 94, "magnetic_order": "ferrimagnetic"}, "notes_on_the_results": {"notes": ["By Löwdin's projections, O1's p orbital along the axis of Vzz holds 1.56 electrons, and the two across it 1.72 each on average; O2's p orbital along the axis of Vzz holds 1.51 electrons, and the two across it 1.73 each on average; O3's p orbital along the axis of Vzz holds 1.61 electrons, and the two across it 1.71 each on average. These counts move charge from anions to cations, so they compare only between sites with like neighbours, and to about 0.03 electron. In our tests such counts followed large changes of a gradient, but not always those of about 10%.", "At Ra, Y, Cr1 and Cr2, a coarser mesh of k-points may change the gradient by up to a quarter, or by 0.04 × 10²¹ V/m² where it is small.", "The remaining notes are on the crystal's structure and ground state.", "The electrons with a U may settle in several states, and this is the lowest that a search found in this cell.", "The crystal comes out as a metal with its U, which suits insulators: a U favours moments, and an order of charges or orbitals that would open a gap can be missed."]}, "run_times": {"this_property": ["r²SCAN+U single point with electric field gradients, 2 runs (14 atoms, spin-polarised): 38 s (486 k-points) and 1.7 min (1,014 k-points) on 16 vCPUs (Intel Xeon).", "r²SCAN+U single point (14 atoms, 600 k-points, spin-polarised): 54 s on 16 vCPUs (Intel Xeon).", "Together these used 52 vCPU-minutes."]}}